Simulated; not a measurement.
{"formula": "Ni6Cu3Zn", "space_group": "Cm", "property": "magnetic ground state among collinear orders", "method": {"name": "r²SCAN", "program": "dft", "known_error": "On metals of V to Ni other than oxides and halides in our tests, it told rightly whether a magnet has a net moment or is an antiferromagnet in 82 of 96, made strong magnets' net moments 14% too large on average, and gave moments to 13 of 22 that have no magnetic order. Its competing phases and elements may have used any of our builds. Put on one zero, their energies agreed within 0.13 meV per atom in nine of ten, but about one magnetic run in fifty ended in another state."}, "notes": ["The moments are spins alone, and a site's is that within a sphere whose radius is about 0.4 of its atom's shortest bond.", "A label such as Ni1 counts that element's sites, in the structure's order.", "Moments that are too large can reverse the polarisation's sign, as they do in iron.", "In our tests r²SCAN made most magnetic metals' net moments too large, a few by over half. A weak moment can be several times too large, and even a large one may not be real."], "caution": "Some of these results are doubtful; see the notes after them.", "structure": {"cell": {"a": 15.072, "b": 2.479, "c": 6.301, "beta": 109.08}, "sites": [["Ni", "2a", 0, 0, 0], ["Ni", "2a", 0.0622, 0, 0.4072], ["Ni", "2a", 0.125, 0, 0.8233], ["Ni", "2a", 0.4166, 0, 0.2164], ["Ni", "2a", 0.7037, 0, 0.6021], ["Ni", "2a", 0.8253, 0, 0.4258], ["Cu", "2a", 0.3511, 0, 0.7937], ["Cu", "2a", 0.6502, 0, 0.1926], ["Cu", "2a", 0.7708, 0, 0.0203], ["Zn", "2a", 0.4773, 0, 0.6305]], "relaxed_in": "r²SCAN", "starting_structure": "a calculated one from the Alexandria database"}, "values": {"magnetic_order": "ferromagnetic", "kind_of_order_is_decided_in_this_method": true, "net_moment_μB_per_formula_unit": 2.9, "magnetisation_T": 0.3, "site_moments_μB": {"Ni1": 0.45, "Ni2": 0.61, "Ni3": 0.5, "Ni4": 0.6, "Ni5": 0.65, "Ni6": 0.43}, "spin_polarisation_at_fermi_level_percent": -53, "list_of_orders": [{"order": "parallel spins", "energy_meV_per_magnetic_atom": 0}, {"order": "no moments", "energy_meV_per_magnetic_atom": 27}]}, "ground_state": {"method": "r²SCAN", "program": "dft", "energy_above_hull_meV_per_atom": 97}, "notes_on_the_results": {"notes": ["By their coarse meshes of k-points, the list's energies can be several meV off.", "The polarisation is averaged over about 0.1 eV, and is negative since it favours the minority spin.", "This is the lowest state found from 13 collinear starts. The list's distances and energies, per Ni, are from rougher runs with fewer k-points, on the structure relaxed from parallel spins. With the two compared states relaxed and with the full k-points, the best other state lies 25 meV per Ni higher."]}}